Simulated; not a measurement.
{"formula": "Ca3Au2Pb3", "space_group": "P-62m", "property": "plasma frequency and Fermi velocity", "method": {"name": "r²SCAN", "program": "The DFT code and BoltzTraP2 26.3.1", "known_error": "In our tests on 28 metals, its plasma frequencies missed the measured ones by 13% in the median and were mostly too high, most of all in the magnets Fe and FeSn, at 1.7 and 2.6 times the measured."}, "notes": ["BoltzTraP2 interpolated the bands from 247 irreducible k-points. The sums over the Fermi surface are at 300 K, without spin–orbit coupling. The plasma frequency is Drude's, unscreened. All electrons are taken to have one mean free path λ, which isn't calculated. Correlations that make electrons heavier are left out."], "structure": {"cell": {"a": 8.103, "c": 3.736}, "sites": [["Ca", "3f", 0.3967, 0, 0], ["Au", "2d", "1/3", "2/3", 0.5], ["Pb", "3g", 0.7483, 0, 0.5]], "relaxed_in": "r²SCAN", "starting_structure": "a calculated one from the Alexandria database"}, "values": {"plasma_frequency_eV": 4.75, "rms_fermi_velocity_1e5_m_per_s": 7.03, "resistivity_times_mean_free_path_1e-16_ohm_m2": 18.0, "lowest_plasma_frequency_eV": 3.72, "highest_plasma_frequency_eV": 6.32, "resistivity_times_mean_free_path_along_best_axis_1e-16_ohm_m2": 11.8, "resistivity_times_mean_free_path_along_worst_axis_1e-16_ohm_m2": 24.4}, "ground_state": {"method": "r²SCAN", "program": "dft", "energy_above_hull_meV_per_atom": 3, "magnetic_order": "none"}, "notes_on_the_results": {"notes": ["The plasma frequency is 3.72 eV in the ab plane and 6.32 along c, with a root mean square of 4.75. On their own k-mesh, these sums have 0.46 states per eV and atom at the Fermi level.", "The resistivity times λ is 24.4 × 10⁻¹⁶ Ω m² in the ab plane and 11.8 along c, with a harmonic mean of 18.0."]}, "run_times": {"this_property": ["r²SCAN single point with band energies, 2 runs (8 atoms, 275 k-points): 25 s (bands at 49 k-points) and 46 s (bands at 100 k-points) on 4 vCPUs (Intel Xeon).", "r²SCAN single point with band energies, 3 runs (8 atoms, 275 k-points): from 19 s (bands at 320 k-points) to 27 s (bands at 247 k-points) on 16 vCPUs (Intel Xeon), summing to 68 s.", "BoltzTraP2, band interpolation and Boltzmann transport, 3 runs (8 atoms, 7 bands): from 13 s (49 irreducible k-points) to 17 s (100 irreducible k-points) on 4 vCPUs (AMD EPYC), summing to 46 s.", "Together these used 26 vCPU-minutes."]}}